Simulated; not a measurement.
{"molecule": "CuFCl", "what": "The cross section and rate for the ionisation of chlorofluorocopper by electrons, with its polarisability, in the gas", "formula": "ClCuF", "about": "Each species is calculated as one molecule in vacuum, in its lowest form found. Molecules are chosen to fill series, and some have never been made.", "series": ["The ions of MFCl, in the gas", "The ions of CuClX, in the gas", "The ions of CuFX, in the gas", "The ions of CuF₂₋ₙClₙ, in the gas"], "method": {"structure": "The lowest form found of the neutral, a doublet, from starts that the learned potential OrbMol-v2 proposed. It was relaxed in ωB97X-D3(BJ), in PySCF.", "cross_section": "The binary-encounter-Bethe (BEB) model of Kim and Rudd (Phys. Rev. A 50, 3954), a formula with no fitted constant, on the binding and kinetic energies of Hartree–Fock orbitals from PySCF 2.15.1. Those are in def2-TZVP. The level with the largest share (93%) of the orbital that ωB97X-D3(BJ)'s ion lacks is moved to ωB97M-V's vertical ionisation energy, as is any that lies above that, and the others keep Hartree–Fock's energies, which are often too deep. The rates depend strongly on those levels, so they're rougher than the peak. It's the total over all the ions that a collision gives, but leaves out excitation followed by autoionisation. Orbitals of like energies are listed together. Atoms beyond Ne have that basis uncontracted, and SBKJC core potentials, after Huo and Kim (Chem. Phys. Lett. 319, 576). Ionisation from those cores is left out.", "on_G₀W₀'s_levels": "The same sum, on ωB97X-D3(BJ)'s orbitals in that basis, with their binding energies from PySCF's G₀W₀ (density-fitted, by analytic continuation), and with no level moved. Each estimates a band of the photoelectron spectrum, without spin–orbit coupling, though beyond about 20 eV a real band often breaks up into satellites. Levels that DFT puts deeper than 40 eV only keep DFT's energies, and are marked so. A level's make-up is Löwdin's, in the free atoms' orbitals. Each spin has levels of its own, which only roughly stand for the ion's multiplets.", "dipole_and_polarisability": "ωB97M-V without its VV10 term, in PySCF, with all electrons in x2c-TZVPPall and diffuse functions. The polarisability is the electronic part alone, from the dipole in small static fields."}, "checks_against_measurements": ["On 1 measured peak cross section of a transition metal's compound, BEB on Hartree–Fock's levels is off by 0.30 Å² (2.0%), but that is too few to judge. BEB on G₀W₀'s levels is off by 9.7%.", "The rates, and the cross sections away from the peak, aren't checked.", "On 23 measured first photoelectron bands of transition metals' compounds (mostly closed shells), G₀W₀ is off by a mean of 0.25 eV (2.6%) and at most 0.7 eV, which passes the limit of 5% that was set beforehand. Their deeper levels aren't checked.", "On 16 measured polarisabilities (of hydrides, halides, three metallocenes and OsO4), ωB97M-V is off by a mean of 0.31 Å³ (3.6%), which passes the limit of 6% that was set beforehand, as do its trends. It had no case like this one, so this counts as unchecked."], "doubts": ["Some of these results are doubtful; see the notes after them."], "vertical_ionisation_energy_eV": {"ωB97M-V": 11.79, "PBE0-D3(BJ)": 11.65, "r²SCAN-D4": 11.28, "B2GP-PLYP-D3(BJ)": 11.87, "CCSD(T)": 11.86}, "Hartree–Fock_orbitals_[binding_eV,kinetic_eV,electrons]": [[12.5, 28.1, 4, "moved to the ionisation energy"], [13.9, 27.7, 1], [14.2, 29.7, 1], [15.9, 90.5, 4], [16.4, 92.6, 1], [17.3, 79.3, 1], [20.1, 268.7, 2], [21.7, 265.3, 4], [22.7, 265.8, 2], [24.0, 249.3, 1], [29.2, 15.3, 1], [29.2, 24.0, 1], [40.9, 105.3, 2], [96.4, 137.7, 1], [98.6, 138.4, 2], [100.6, 138.6, 2], [103.1, 140.3, 1], [147.0, 72.5, 1], [150.1, 72.9, 1], [713.7, 1013.4, 2]], "BEB_cross_section_Å²": {"12 eV": 0.0386, "15 eV": 0.678, "20 eV": 2.04, "30 eV": 4.1, "50 eV": 6.03, "70 eV": 6.63, "100 eV": 6.71, "200 eV": 5.81, "500 eV": 3.79, "1000 eV": 2.43}, "its_peak": {"eV": 88, "Å²": 6.74}, "BEB_rate_coefficient_for_Maxwellian_electrons_m³_per_s": {"kT = 2 eV": {"value": 9e-17, "with_the_methods'_highest_and_lowest_ionisation_energies": [8.6e-17, 1.2e-16]}, "kT = 3 eV": {"value": 9.2e-16, "with_the_methods'_highest_and_lowest_ionisation_energies": [9e-16, 1.1e-15]}, "kT = 5 eV": {"value": 7e-15, "with_the_methods'_highest_and_lowest_ionisation_energies": [6.9e-15, 8e-15]}, "kT = 10 eV": {"value": 4.1e-14, "with_the_methods'_highest_and_lowest_ionisation_energies": [4e-14, 4.4e-14]}}, "on_G₀W₀'s_levels": {"G₀W₀_levels_[binding_eV,kinetic_eV,electrons,make-up]": [[11.9, 43.1, 4, "92% Cl 3p"], [13.3, 34.0, 1, "84% Cl 3p"], [13.4, 42.7, 1, "69% Cl 3p, 25% F 2p"], [14.0, 100.0, 4, "86% F 2p"], [14.6, 115.2, 1, "75% F 2p"], [15.3, 269.0, 2, "100% Cu 3d"], [15.8, 97.7, 1, "59% F 2p"], [16.1, 270.5, 2, "100% Cu 3d"], [16.7, 233.4, 2, "86% Cu 3d"], [17.1, 243.1, 2, "90% Cu 3d"], [18.0, 220.2, 1, "74% Cu 3d"], [24.9, 17.3, 2, "92% Cl 3s"], [35.5, 106.7, 2, "94% F 2s"], [84.1, 137.7, 5, "100% Cu 3p", "DFT's"], [86.2, 138.8, 1, "100% Cu 3p", "DFT's"], [128.4, 72.3, 2, "100% Cu 3s", "DFT's"], [672.7, 1012.9, 2, "100% F 1s", "DFT's"]], "BEB_cross_section_Å²": {"12 eV": 0.0155, "15 eV": 0.624, "20 eV": 2.1, "30 eV": 4.32, "50 eV": 6.46, "70 eV": 7.19, "100 eV": 7.4, "200 eV": 6.57, "500 eV": 4.37, "1000 eV": 2.83}, "its_peak": {"eV": 97, "Å²": 7.4}, "BEB_rate_coefficient_for_Maxwellian_electrons_m³_per_s": {"kT = 2 eV": 8.2e-17, "kT = 3 eV": 9e-16, "kT = 5 eV": 7.1e-15, "kT = 10 eV": 4.3e-14}, "agreement": "Its first level, at 11.86 eV, is 1% above ωB97M-V's vertical ionisation energy without its spin–orbit shift. Its peak is 10% above that on Hartree–Fock's levels, and its rate at kT = 3 eV is 3% below theirs."}, "in_ωB97M-V": {"dipole_moment_D": 0.13, "mean_polarisability_Å³": 5.89}, "atoms_in_ωB97X-D3(BJ)_Å": "Cu 0.000 0.000 0.000; F -0.799 0.976 1.185; Cl 0.964 -1.169 -1.434", "notes_on_the_results": {"doubts": ["In r²SCAN-D4, CuFCl slid away from the electronic state that it started in.", "In r²SCAN-D4, CuFCl⁺ at the neutral's structure slid away from the electronic state that it started in."]}, "run_times": ["ωB97X-D3(BJ) relaxations of a neutral species, with its vibrations, and its single points in four functionals and with spin–orbit coupling, and its ions at that structure, its Hartree–Fock orbitals and its dipole in small fields, in PySCF (3 atoms): 364 s on 4 vCPUs (AMD EPYC).", "ωB97X-D3(BJ) single points of a neutral and its cation, with the neutral's Hartree–Fock orbitals and G0W0 levels, in PySCF (3 atoms): 51 s on 4 vCPUs (Intel Xeon)."]}